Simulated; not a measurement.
{"formula": "Zr5In6", "space_group": "Immm", "property": "electric field gradients and quadrupole couplings", "method": {"name": "r²SCAN", "program": "dft", "known_error": "In our tests on 74 crystals, 83 quadrupole couplings of various elements lay typically 10% from the measured ones, and within 25% four times in five, though small ones can be far off."}, "notes": ["The gradients are for atoms at rest. Vzz is the tensor's principal value of largest size. A coupling is the size of eQVzz/h, for the isotope's tabulated quadrupole moment Q (Stone, IAEA, INDC(NDS)-0833, 2021). A site's number counts its element's sites in the structure's order.", "Spin–orbit coupling is left out, which can move the gradients at and beside In. In our tests it moved some heavy elements' by next to nothing, and Bi's in Bi₂Se₃ by over half."], "caution": "Some of these results are doubtful; see the notes after them.", "values": {"sites": {"Zr1": {"Vzz_1e21_V_per_m2": 4.98, "asymmetry": 0.37, "isotope": "91Zr", "quadrupole_coupling_size_MHz": 21.2, "highest_NQR_line_MHz": 6.2}, "Zr2": {"Vzz_1e21_V_per_m2": 3.29, "asymmetry": 0.13, "isotope": "91Zr", "quadrupole_coupling_size_MHz": 14.0, "highest_NQR_line_MHz": 4.19}, "Zr3": {"Vzz_1e21_V_per_m2": 4.27, "asymmetry": 0.03, "isotope": "91Zr", "quadrupole_coupling_size_MHz": 18.2, "highest_NQR_line_MHz": 5.45}, "In1": {"Vzz_1e21_V_per_m2": 12.8, "asymmetry": 0.72, "Vzz_axis": "along a", "isotope": "115In", "quadrupole_coupling_size_MHz": 239, "highest_NQR_line_MHz": 38.1}, "In2": {"Vzz_1e21_V_per_m2": 10.2, "asymmetry": 0.35, "Vzz_axis": "at 18° to its shortest bond (to Zr)", "isotope": "115In", "quadrupole_coupling_size_MHz": 190, "highest_NQR_line_MHz": 31.3}}}, "structure": {"cell": {"a": 4.85, "b": 7.353, "c": 14.051}, "sites": [["Zr", "2a", 0, 0, 0], ["Zr", "4i", 0, 0, 0.2958], ["Zr", "4j", 0.5, 0, 0.1476], ["In", "4h", 0, 0.197, 0.5], ["In", "8l", 0, 0.2881, 0.1484]], "relaxed_in": "r²SCAN", "starting_structure": "a calculated one from the Alexandria database"}, "ground_state": {"method": "r²SCAN", "program": "dft", "energy_above_hull_meV_per_atom": 101, "magnetic_order": "none", "kind_of_order_is_decided_in_this_method": false}, "notes_on_the_results": {"notes": ["By Löwdin's projections, In1's p orbital along the axis of Vzz holds 0.64 electrons, and the two across it 0.81 each on average; In2's p orbital along the axis of Vzz holds 0.66 electrons, and the two across it 0.81 each on average. These counts move charge from anions to cations, so they compare only between sites with like neighbours, and to about 0.03 electron. In our tests an imbalance of under 0.2 electron followed the gradient poorly.", "At Zr1, Zr2 and Zr3, a coarser mesh of k-points may change the gradient by up to a quarter, or by 0.04 × 10²¹ V/m² where it is small.", "The remaining notes are on the crystal's structure and ground state.", "The magnetic order is undecided, since the lowest states are too close to rank with confidence."]}, "run_times": {"this_property": ["r²SCAN single point with electric field gradients (11 atoms, 960 k-points): 12 s on 16 vCPUs (AMD EPYC).", "r²SCAN single point with electric field gradients (11 atoms, 360 k-points): 55 s on 4 vCPUs (Intel Xeon).", "r²SCAN single point (11 atoms, 360 k-points): 81 s on 4 vCPUs (Intel Xeon).", "Together these used 12 vCPU-minutes."]}}